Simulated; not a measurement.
{"formula": "CH4CsN3", "space_group": "Pnma", "property": "core-level binding energy in X-ray photoemission", "of": {"line": "N 1s"}, "method": {"name": "HSE06 without the valence electrons' spin–orbit coupling, with a core electron taken out of one atom in a supercell of 72 atoms, and the valence electrons relaxed (ΔSCF)", "program": "dft", "known_error": "In our tests without moments, this calculation in HSE06 missed 25 measured lines of B to Ti by 0.45 eV on average, mostly on the low side."}, "notes": ["The hole leaves the supercell charged. The DFT code adds 0.75 eV for its periodic images, with the electrons' permittivity of 2.9 to 3.3 that it gives in r²SCAN.", "Counted from the valence band's top, an energy tells as much of that top as of the atom's charge, and a spectrum that is counted from the Fermi level would lie higher.", "The sites of N are numbered as the structure lists them, and a value without a site is the mean over its atoms.", "The energies are the calculation's own, with no measured line to set their scale. In the supercell, the DFT code's search for a lower state of the electrons was off. Satellites, vibrations and surfaces are left out.", "The remaining notes are on the crystal's structure and ground state.", "The gap in r²SCAN+rVV10 is typically 20 to 30% too narrow, by our tests."], "structure": {"cell": {"a": 7.042, "b": 7.17, "c": 7.748}, "sites": [["Cs", "4c", 0.0167, 0.25, 0.0787], ["C", "4c", 0.1225, 0.25, 0.6307], ["N", "4c", -0.0128, 0.25, 0.5026], ["N", "8d", 0.1805, 0.0813, 0.6834], ["H", "8d", 0.0598, 0.6277, 0.5501], ["H", "8d", 0.2162, 0.5997, 0.2742]], "relaxed_in": "r²SCAN+rVV10", "starting_structure": "a calculated one from the Materials Project"}, "values": {"binding_energy_from_the_valence_band_top_eV": 395.95, "binding_energy_from_the_valence_band_top_by_site_eV": {"N1": 396.89, "N2": 395.49}, "counted_from": "the valence band's top"}, "ground_state": {"method": "r²SCAN+rVV10", "program": "dft", "energy_above_hull_meV_per_atom": 0, "magnetic_order": "none"}, "notes_on_the_results": {"notes": ["The same calculation in plain r²SCAN gives a mean of 397.04 eV. Part of that difference is the core's own, and alike in all of the element's crystals."]}, "run_times": {"this_property": ["HSE06 single point (36 atoms, 16 k-points): 52 s on 16 vCPUs (Intel Xeon).", "r²SCAN DFPT permittivity and Born charges with their ground state (36 atoms, 36 k-points, further k-points of its own for the field's response): 21 s on 16 vCPUs (AMD EPYC).", "pydefect, image-charge correction: 1 s on 4 vCPUs (AMD EPYC).", "HSE06 ΔSCF core-level binding energy from a ground state and a spin-polarised core-hole run, 2 runs (72 atoms, 2×2×2 k-mesh): 6.1 to 9.3 min each on 32 vCPUs.", "r²SCAN+rVV10 single point (36 atoms, 16 k-points): 8 s on 4 vCPUs (AMD EPYC).", "r²SCAN single point (36 atoms, 16 k-points): 9 s on 4 vCPUs (AMD EPYC).", "r²SCAN ΔSCF core-level binding energy from a ground state and a spin-polarised core-hole run, 2 runs (72 atoms, 2×2×2 k-mesh): 38 to 49 s each on 16 vCPUs (AMD EPYC).", "Together these used 8.9 vCPU-hours."]}}